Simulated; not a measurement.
{"formula": "CrGeOS", "space_group": "R3m", "property": "electric field gradients and quadrupole couplings", "method": {"name": "r²SCAN+rVV10", "program": "dft", "known_error": "In our tests on 74 crystals, none a known magnet or with a U, 83 quadrupole couplings lay typically 10% from the measured ones, but small ones can be far off, and in four salts with nearly degenerate d orbitals Fe's Mössbauer splittings were mostly 1.6 to 3 times too large."}, "notes": ["The gradients are for atoms at rest. Vzz is the tensor's principal value of largest size. A coupling is the size of eQVzz/h, for the isotope's tabulated quadrupole moment Q (Stone, IAEA, INDC(NDS)-0833, 2021).", "The gradients are those of the magnetic state, whose order, uneven filling of the orbitals or slight distortion can give a site a gradient or an asymmetry that the structure's symmetry forbids. Where it makes a site's atoms differ, the largest is given. An NQR line leaves out the hyperfine field of that order, which would split it.", "The remaining notes are on the crystal's structure and ground state.", "Without a U, r²SCAN+rVV10 can turn an insulating sulfide or selenide with moments into a metal, as r²SCAN did GaV₄S₈ in our tests, though most such metals had no gap in HSE06 either.", "r²SCAN+rVV10 can give a metal moments that are too large, or that the real one lacks, and can choose the wrong order."], "caution": "Some of these results are doubtful; see the notes after them.", "values": {"sites": {"Cr": {"Vzz_1e21_V_per_m2": 3.51, "asymmetry": 0.34, "isotope": "53Cr", "quadrupole_coupling_size_MHz": 12.7, "highest_NQR_line_MHz": 6.48}, "Ge": {"Vzz_1e21_V_per_m2": -3.22, "asymmetry": 0.46, "isotope": "73Ge", "quadrupole_coupling_size_MHz": 15.3, "highest_NQR_line_MHz": 2.5}, "O": {"Vzz_1e21_V_per_m2": 4.59, "asymmetry": 0.15, "Vzz_axis": "along c (towards a neighbouring Ge)", "isotope": "17O", "quadrupole_coupling_size_MHz": 2.84, "highest_NQR_line_MHz": 0.849}, "S": {"Vzz_1e21_V_per_m2": -5.32, "asymmetry": 0.16, "isotope": "33S", "quadrupole_coupling_size_MHz": 8.93, "highest_NQR_line_MHz": 4.49}}}, "structure": {"cell": {"a": 3.013, "c": 22.995}, "sites": [["Cr", "3a", 0, 0, 0], ["Ge", "3a", 0, 0, 0.4673], ["O", "3a", 0, 0, 0.3862], ["S", "3a", 0, 0, 0.2685]], "relaxed_in": "r²SCAN+rVV10", "starting_structure": "a calculated one from the Alexandria database"}, "ground_state": {"method": "r²SCAN+rVV10", "program": "dft", "energy_above_hull_meV_per_atom": 426, "magnetic_order": "antiferromagnetic"}, "notes_on_the_results": {"notes": ["By Löwdin's projections, O's p orbital along the axis of Vzz holds 1.57 electrons, and the two across it 1.73 each on average. These counts move charge from anions to cations, so they compare only between sites with like neighbours, and to about 0.03 electron. In our tests an imbalance of under 0.2 electron followed the gradient poorly.", "At Cr, Ge and S, a coarser mesh of k-points may change the gradient by up to a quarter, or by 0.04 × 10²¹ V/m² where it is small.", "The remaining notes are on the crystal's structure and ground state.", "Another structure of this formula, one from Alexandria in space group Cm, lies 40 meV per atom below the crystal.", "A non-collinear magnetic order, of which none was calculated, is likely to be lower.", "In its magnetic order, a distortion strains the crystal by up to 1.5% and shifts atoms by up to 0.05 Å, which is averaged out in the structure that is given."]}, "run_times": {"this_property": ["r²SCAN+rVV10 single point with electric field gradients, 2 runs (16 atoms, spin-polarised): 78 s (400 k-points) and 92 s (768 k-points) on 16 vCPUs (AMD EPYC).", "r²SCAN+rVV10 single point (16 atoms, 1,024 k-points, spin-polarised): 2.4 min on 16 vCPUs (AMD EPYC).", "Together these used 83 vCPU-minutes."]}}